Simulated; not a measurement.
{"series": "Core levels after adsorption of compounds of W on bare W(110)", "what_changes": "the ligands", "about": "These values are gathered from the members' own records, and the series may have further members that aren't given here. A pair of members is compared in the methods that have both. The methods disagree on it if two put it in opposite orders, each by more than any stated margin, and it's otherwise too close to tell if one is within that margin. Signs are counted likewise. A percentage is null where the mean size is within the margin. Agreement between methods doesn't show that they're right.", "quantities": [{"quantity": "W 4f7/2 binding energy from the Fermi level, in eV", "methods_and_checks": ["Plane-wave PAW DFT in VASP 6.6.1, as the difference of total energies with and without a core hole, corrected on a surface for the hole's periodic images. Each functional takes the same structure, which r²SCAN+rVV10 in our DFT code relaxed, mostly from a learned potential's proposal. Each element's binding energies are tied to one measured line, so the functionals' agreement on their size shows little, and it's their changes between members that test them. The runs have a frozen core, and on our test molecules r²SCAN's 2p shifts of Al, Si, P and S were on average 6 to 7% larger than all-electron PySCF's, by up to 0.6 eV, and some metals' were off by as large a share or more. A small shift whose initial- and final-state parts nearly cancel can be off by a larger one. A member with unlike atoms of an element gives the sort that its note names. Unless the quantity names an element, that atom can be of another element from one member to the next, as the one that binds comes first. Outside metals each face has its own zero, its vacuum level, so a change of binding energy between faces includes that of their potentials, and spectra wouldn't show it as it stands. Members can differ in their site and coverage, and their own records have the known errors."], "members": [{"member": "WF6", "note": "4f7/2 of W in WF6, bonded to 6 F; its sort is unchecked against measurements", "r²SCAN": 34.13, "RPBE": 33.97, "PBEsol": 33.93}, {"member": "W(CO)6", "note": "4f7/2 of W in W(CO)6, bonded to 6 C, and to W of the surface; its own record has a doubt; its sort is unchecked against measurements", "r²SCAN": 31.45, "RPBE": 31.47, "PBEsol": 31.45}], "agreement": {"margin": 0.1, "all methods": {"on_each_member's_sign": {"agree": 2, "disagree": 0}, "on_each_pair's_order": {"agree": 1, "disagree": 0}}, "RPBE against r²SCAN": {"on_each_member's_sign": {"agree": 2, "disagree": 0}, "on_each_pair's_order": {"agree": 1, "disagree": 0}, "mean_difference": -0.07, "mean_absolute_difference_as_percent_of_the_mean_size": 0.3, "mean_absolute_difference_in_changes_between_members_as_percent_of_their_mean_size": 6.7}, "PBEsol against r²SCAN": {"on_each_member's_sign": {"agree": 2, "disagree": 0}, "on_each_pair's_order": {"agree": 1, "disagree": 0}, "mean_difference": -0.1, "mean_absolute_difference_as_percent_of_the_mean_size": 0.3, "mean_absolute_difference_in_changes_between_members_as_percent_of_their_mean_size": 7.5}}}, {"quantity": "shift from the substrate's own line, of a surface atom that the species has changed, in eV", "methods_and_checks": ["Plane-wave PAW DFT in VASP 6.6.1, as the difference of total energies with and without a core hole, corrected on a surface for the hole's periodic images. Each functional takes the same structure, which r²SCAN+rVV10 in our DFT code relaxed, mostly from a learned potential's proposal. Each element's binding energies are tied to one measured line, so the functionals' agreement on their size shows little, and it's their changes between members that test them. The runs have a frozen core, and on our test molecules r²SCAN's 2p shifts of Al, Si, P and S were on average 6 to 7% larger than all-electron PySCF's, by up to 0.6 eV, and some metals' were off by as large a share or more. A small shift whose initial- and final-state parts nearly cancel can be off by a larger one. A member with unlike atoms of an element gives the sort that its note names. Unless the quantity names an element, that atom can be of another element from one member to the next, as the one that binds comes first. Outside metals each face has its own zero, its vacuum level, so a change of binding energy between faces includes that of their potentials, and spectra wouldn't show it as it stands. Members can differ in their site and coverage, and their own records have the known errors."], "members": [{"member": "WF6", "note": "4f7/2 of surface W bonded to 10 W, and to F of the species; its sort is unchecked against measurements", "r²SCAN": 0.12, "RPBE": 0.11, "PBEsol": 0.13}, {"member": "W(CO)6", "note": "4f7/2 of surface W bonded to 10 W, and to 2 C of the species; its own record has a doubt; its sort is unchecked against measurements", "r²SCAN": -0.33, "RPBE": -0.31, "PBEsol": -0.31}], "agreement": {"margin": 0.1, "all methods": {"on_each_member's_sign": {"agree": 2, "disagree": 0}, "on_each_pair's_order": {"agree": 1, "disagree": 0}}, "RPBE against r²SCAN": {"on_each_member's_sign": {"agree": 2, "disagree": 0}, "on_each_pair's_order": {"agree": 1, "disagree": 0}, "mean_difference": 0.005, "mean_absolute_difference_as_percent_of_the_mean_size": 6.7, "mean_absolute_difference_in_changes_between_members_as_percent_of_their_mean_size": 6.7}, "PBEsol against r²SCAN": {"on_each_member's_sign": {"agree": 2, "disagree": 0}, "on_each_pair's_order": {"agree": 1, "disagree": 0}, "mean_difference": 0.015, "mean_absolute_difference_as_percent_of_the_mean_size": 6.7, "mean_absolute_difference_in_changes_between_members_as_percent_of_their_mean_size": 2.2}}}]}